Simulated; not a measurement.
{"material": "amorphous SiO₂/largely crystalline HfO₂ with an oxide layer of 50% Ge and 50% Y", "family": "dipole layers between amorphous silica and largely crystalline hafnia", "design": {"dopant": "Y", "codopant": "Ge", "share": 50}, "added_cations_1e14_per_cm2": {"Ge": 3.63, "Y": 3.63}, "method": "Learned potentials made this structure. NEP89 quenched the two films, and PET-MAD relaxed them, and then, with every mass set to 25 u, melted the middle of the stack at 5000 K, held it at 3200 K for 4.5 ps, cooled it to 1400 K in 9 ps and then to 100 K, and relaxed it. r²SCAN at 500 eV (PAW, Γ point, dipole correction) then relaxed it for up to 12 steps, towards 0.12 eV/Å. Atoms tagged 0 stayed where the potentials put them, and those tagged 2 moved as one body. The undoped stacks' and crystalline oxides' values were calculated beforehand in the DFT code, with the same PAW files. A threshold shift is the vacuum step of a blank, which is the same stack with a layer of HfO₂, less this stack's.", "check_against_measurements": "This method missed its check: for six elements, differences between mean shifts were 0.32 V off, where 0.25 was allowed and predicting no change gives 0.44. That supports a large change's direction, and not its size. The other quantities are unchecked. No measured shift was compared for Ge. Measured with Y alone, in other stacks: −0.14 V for 0.1 nm of its oxide, and −0.22 V for 0.7 nm (Zheng et al., IEEE Transactions on Electron Devices, 2022).", "limits": "There is no silicon channel, gate metal or fixed charge, and the layer was put at the interface by hand. The potentials have no explicit long-range electrostatics. PET-MAD's energies favour large dipoles more than r²SCAN's do, so it probably exaggerates differences between layers. The slab's free faces can set its gap. The melt's height is fixed by an assumed volume for each oxide, which the added thickness mostly repeats.", "note": "This is one small glass. Its step scatters from glass to glass by 0.6 to 1.2 V, depending on the layer, so only the mean of many is a prediction. A state's shares are as the DFT code divides it among the atoms, and another division would give other shares.", "zero_of_the_shifts": "The blank only adds HfO₂ to HfO₂, which should shift nothing, yet its vacuum step lies 0.26 ± 0.05 V from that of the stack with no layer, for an unknown cause. So the zero of these shifts is unsure by about that much, and those from the blank were mostly more negative than the measured ones. This layer's mean shift is negative from the blank and positive from the stack with no layer, so the calculation doesn't show which way it moves a threshold.", "threshold_shift_of_all_cells_V": {"mean": -0.162, "standard_error": 0.073, "cells": 127, "mean_from_the_stack_with_no_layer": 0.098}, "r2SCAN": {"vacuum_step_hafnia_less_silica_eV": -2.135, "slab_gap_eV": 4.0, "highest_filled_state_shares": {"O": 0.95, "Si": 0.05, "Hf": 0.0, "Ge": 0.0, "Y": 0.0}, "lowest_empty_state_shares": {"O": 0.59, "Si": 0.02, "Hf": 0.15, "Ge": 0.19, "Y": 0.04}, "threshold_shift_V": 0.491, "largest_force_left_eV_per_angstrom": 0.074, "dopants": {"Ge": {"effective_coordination_number": 4.07, "oxygen_bond_angstrom": 1.766, "share_of_its_oxygens_on_Si": 0.4, "share_of_its_oxygens_on_Hf": 0.4}, "Y": {"effective_coordination_number": 5.73, "oxygen_bond_angstrom": 2.298, "share_of_its_oxygens_on_Si": 0.3, "share_of_its_oxygens_on_Hf": 0.55}}, "Si_O_Si_bridges": 44, "oxygens_on_one_Si": 9, "O_O_bonds": 0}, "structure_from_the_learned_potentials": {"cell_angstrom": [10.5, 10.5, 29.0], "elements": "O O O O O O Si Si Si O O O Si O Si Si Si Si O O O O O Si O O O Si O O Si O O O Si O O O Si O O Si O O O O O Si Si O Si O O O O O Si O O Si O Si O Si Si Si O O Si O O O O Hf Hf O Hf Hf O O Hf O O O Hf O O O O O O O Hf O Hf O O O O O Hf Hf O O O Hf Hf Hf O Hf O Hf O O O Hf O Hf O O O O O Hf O O O O O Hf O O Hf O Hf O O O Hf O O Hf Hf O Ge Ge O O O O O O Y O O O Ge Ge Y O O O O Y Y O", "tags": "1100110000001101000110000111010110110110110000010000101110000101010101111222211212222121212221212122212221121111211212122121111222121111111122121111111111111111111111", "positions_angstrom": [[0.567, 5.369, 11.735], [3.114, 5.336, 10.508], [2.245, 6.961, 5.892], [9.739, 0.756, 5.105], [1.005, 1.094, 11.016], [7.582, 10.142, 9.74], [4.377, 3.445, 6.673], [8.325, 4.834, 6.454], [2.793, 5.748, 6.82], [3.972, 4.904, 6.041], [1.731, 2.239, 8.743], [9.006, 8.667, 5.433], [6.692, 0.824, 15.243], [4.181, 8.488, 13.176], [6.05, 4.673, 8.681], [7.113, 0.224, 11.231], [5.438, 9.182, 6.509], [8.047, 7.608, 6.23], [8.058, 1.578, 6.876], [2.137, 3.348, 11.348], [3.844, 7.826, 10.477], [2.16, 9.079, 7.642], [0.265, 2.458, 6.682], [9.608, 6.411, 8.464], [4.755, 3.789, 8.233], [6.863, 3.852, 9.835], [2.683, 6.615, 12.532], [0.765, 10.021, 11.255], [3.973, 8.956, 5.834], [8.597, 4.224, 11.781], [6.451, 1.424, 6.754], [7.582, 1.781, 11.378], [2.286, 4.54, 13.537], [10.213, 9.863, 7.312], [9.861, 4.725, 10.898], [10.369, 3.41, 10.086], [1.187, 9.284, 5.235], [5.503, 6.02, 9.397], [5.934, 3.369, 14.006], [9.506, 5.06, 7.566], [9.336, 5.95, 9.967], [2.161, 4.977, 11.854], [5.422, 9.258, 8.152], [1.712, 4.614, 7.292], [3.032, 2.526, 6.559], [6.487, 8.022, 6.103], [5.645, 2.652, 6.042], [3.931, 6.421, 9.642], [9.346, 2.083, 6.016], [3.34, 6.514, 8.133], [2.411, 8.58, 6.106], [6.914, 4.845, 7.3], [7.482, 9.944, 12.585], [8.411, 7.38, 7.839], [0.474, 9.392, 9.794], [10.057, 9.832, 12.325], [1.242, 2.528, 10.295], [0.404, 7.352, 8.236], [8.251, 6.157, 5.516], [1.647, 2.975, 7.314], [6.047, 0.08, 5.95], [3.196, 8.074, 11.954], [5.942, 1.275, 8.286], [7.303, 3.371, 11.311], [10.173, 9.781, 5.691], [6.042, 10.39, 9.15], [8.738, 3.546, 5.532], [5.509, 0.137, 10.705], [0.667, 8.96, 8.256], [6.169, 3.678, 12.46], [2.06, 9.241, 11.873], [8.664, 6.871, 16.709], [9.135, 6.869, 19.789], [2.016, 4.449, 22.362], [9.013, 4.443, 22.369], [0.264, 0.308, 22.071], [0.269, 7.033, 23.464], [7.338, 7.945, 19.783], [5.417, 6.993, 20.086], [7.267, 5.558, 22.084], [0.278, 2.853, 19.785], [7.267, 0.309, 22.078], [5.518, 5.889, 23.895], [0.248, 3.03, 21.88], [3.765, 1.78, 23.464], [8.115, 3.665, 17.922], [2.014, 0.64, 23.881], [5.517, 9.533, 20.153], [5.512, 3.077, 23.848], [0.099, 5.85, 14.998], [2.024, 8.333, 23.827], [3.783, 8.282, 21.875], [0.26, 1.781, 23.463], [3.526, 3.976, 18.367], [3.774, 7.035, 23.463], [0.272, 4.193, 18.292], [9.02, 8.33, 23.841], [2.418, 7.942, 15.445], [2.02, 5.893, 23.887], [2.007, 3.079, 23.83], [5.519, 9.694, 22.359], [0.231, 8.206, 19.671], [9.016, 0.635, 23.888], [3.768, 0.309, 22.069], [5.524, 8.331, 23.838], [7.594, 2.753, 19.849], [5.527, 10.497, 18.409], [5.518, 4.444, 22.371], [8.966, 9.275, 20.222], [3.855, 2.653, 19.781], [1.974, 4.202, 20.272], [7.146, 8.031, 16.094], [5.51, 0.634, 23.886], [0.642, 9.285, 17.982], [3.696, 6.558, 18.214], [7.263, 1.781, 23.471], [9.155, 1.652, 19.714], [9.015, 9.694, 22.362], [2.041, 9.484, 20.196], [9.022, 5.887, 23.892], [3.773, 3.03, 21.882], [1.059, 1.474, 17.275], [3.771, 5.557, 22.079], [2.085, 0.127, 18.428], [5.85, 1.655, 19.571], [5.491, 4.119, 20.196], [3.789, 9.378, 18.131], [9.006, 3.078, 23.846], [7.261, 3.028, 21.886], [2.017, 9.699, 22.355], [1.94, 6.931, 19.984], [0.265, 5.555, 22.078], [3.684, 8.015, 19.759], [1.989, 1.652, 19.812], [1.955, 5.422, 18.559], [9.003, 4.221, 20.245], [6.709, 1.554, 16.759], [5.584, 4.059, 17.118], [5.296, 5.439, 18.686], [0.432, 6.706, 17.955], [0.263, 8.28, 21.878], [7.271, 7.035, 23.47], [9.146, 5.596, 18.249], [7.273, 8.279, 21.88], [8.969, 10.012, 13.705], [1.083, 4.473, 14.855], [7.122, 6.173, 18.514], [3.899, 1.358, 18.031], [6.914, 8.967, 17.969], [2.728, 1.022, 15.269], [7.304, 3.671, 14.922], [8.637, 8.617, 14.768], [0.2, 7.846, 15.924], [4.674, 4.133, 14.614], [0.12, 10.321, 14.917], [2.327, 4.722, 16.176], [0.951, 1.244, 15.516], [7.06, 3.332, 16.611], [3.646, 6.263, 14.596], [5.644, 1.752, 14.373], [8.181, 0.827, 14.676], [5.955, 9.93, 15.641], [5.525, 7.152, 15.551], [3.756, 9.509, 14.966], [3.675, 2.966, 16.315], [0.426, 2.826, 14.905]]}, "structure_after_r2SCAN": {"cell_angstrom": [10.5, 10.5, 29.0], "elements": "O O O O O O Si Si Si O O O Si O Si Si Si Si O O O O O Si O O O Si O O Si O O O Si O O O Si O O Si O O O O O Si Si O Si O O O O O Si O O Si O Si O Si Si Si O O Si O O O O Hf Hf O Hf Hf O O Hf O O O Hf O O O O O O O Hf O Hf O O O O O Hf Hf O O O Hf Hf Hf O Hf O Hf O O O Hf O Hf O O O O O Hf O O O O O Hf O O Hf O Hf O O O Hf O O Hf Hf O Ge Ge O O O O O O Y O O O Ge Ge Y O O O O Y Y O", "tags": "1100110000001101000110000111010110110110110000010000101110000101010101111222211212222121212221212122212221121111211212122121111222121111111122121111111111111111111111", "positions_angstrom": [[0.586, 5.384, 11.7], [3.207, 5.364, 10.492], [2.245, 6.961, 5.892], [9.739, 0.756, 5.105], [0.978, 1.156, 11.022], [7.604, 10.121, 9.629], [4.377, 3.445, 6.673], [8.325, 4.834, 6.454], [2.793, 5.748, 6.82], [3.972, 4.904, 6.041], [1.731, 2.239, 8.743], [9.006, 8.667, 5.433], [6.757, 0.921, 14.999], [4.247, 8.471, 13.152], [6.05, 4.673, 8.681], [7.186, 0.219, 11.113], [5.438, 9.182, 6.509], [8.047, 7.608, 6.23], [8.058, 1.578, 6.876], [2.151, 3.396, 11.266], [3.919, 7.872, 10.43], [2.16, 9.079, 7.642], [0.265, 2.458, 6.682], [9.608, 6.411, 8.464], [4.755, 3.789, 8.233], [6.968, 3.83, 9.718], [2.629, 6.727, 12.416], [0.857, 10.071, 11.21], [3.973, 8.956, 5.834], [8.613, 4.217, 11.757], [6.451, 1.424, 6.754], [7.727, 1.753, 11.257], [2.401, 4.594, 13.406], [10.213, 9.863, 7.312], [9.867, 4.75, 10.878], [10.367, 3.451, 10.04], [1.187, 9.284, 5.235], [5.549, 6.029, 9.399], [5.993, 3.456, 13.762], [9.506, 5.06, 7.566], [9.327, 5.98, 9.972], [2.192, 5.023, 11.76], [5.422, 9.258, 8.152], [1.712, 4.614, 7.292], [3.032, 2.526, 6.559], [6.487, 8.022, 6.103], [5.645, 2.652, 6.042], [3.986, 6.459, 9.612], [9.346, 2.083, 6.016], [3.34, 6.514, 8.133], [2.411, 8.58, 6.106], [6.914, 4.845, 7.3], [7.562, 9.912, 12.435], [8.411, 7.38, 7.839], [0.536, 9.411, 9.782], [10.172, 9.763, 12.262], [1.231, 2.562, 10.263], [0.404, 7.352, 8.236], [8.251, 6.157, 5.516], [1.647, 2.975, 7.314], [6.047, 0.08, 5.95], [3.259, 8.152, 11.896], [5.942, 1.275, 8.286], [7.39, 3.326, 11.176], [10.173, 9.781, 5.691], [6.044, 10.388, 9.119], [8.738, 3.546, 5.532], [5.565, 0.166, 10.68], [0.667, 8.96, 8.256], [6.14, 3.59, 12.195], [2.211, 9.395, 11.815], [8.796, 6.987, 16.402], [9.336, 7.003, 19.426], [2.197, 4.621, 21.911], [9.194, 4.615, 21.917], [0.445, 0.479, 21.62], [0.45, 7.204, 23.012], [7.56, 8.034, 19.39], [5.589, 7.156, 19.642], [7.448, 5.73, 21.632], [0.498, 2.933, 19.273], [7.448, 0.481, 21.626], [5.7, 6.06, 23.444], [0.43, 3.201, 21.428], [3.946, 1.951, 23.012], [8.393, 3.745, 17.484], [2.195, 0.811, 23.429], [5.6, 9.71, 19.725], [5.694, 3.249, 23.397], [0.11, 5.896, 14.806], [2.205, 8.504, 23.376], [3.964, 8.453, 21.424], [0.442, 1.952, 23.011], [3.716, 4.13, 17.992], [3.955, 7.206, 23.012], [0.465, 4.342, 17.845], [9.201, 8.502, 23.389], [2.45, 7.956, 15.257], [2.201, 6.064, 23.435], [2.189, 3.251, 23.378], [5.701, 9.866, 21.908], [0.422, 8.36, 19.234], [9.197, 0.806, 23.437], [3.95, 0.481, 21.618], [5.705, 8.502, 23.387], [7.798, 2.902, 19.425], [5.733, 10.65, 17.991], [5.7, 4.615, 21.92], [9.153, 9.421, 19.77], [4.112, 2.788, 19.38], [2.097, 4.372, 19.838], [7.252, 8.091, 15.843], [5.692, 0.806, 23.435], [0.859, 9.43, 17.541], [3.857, 6.719, 17.795], [7.444, 1.952, 23.019], [9.326, 1.788, 19.404], [9.196, 9.865, 21.91], [2.256, 9.671, 19.725], [9.203, 6.059, 23.441], [3.954, 3.202, 21.431], [0.855, 1.679, 17.268], [3.952, 5.728, 21.627], [2.273, 0.321, 17.991], [6.061, 1.798, 19.182], [5.676, 4.286, 19.773], [3.994, 9.527, 17.587], [9.188, 3.249, 23.395], [7.442, 3.199, 21.434], [2.199, 9.87, 21.904], [2.137, 7.121, 19.58], [0.447, 5.727, 21.626], [3.873, 8.195, 19.292], [2.248, 1.811, 19.433], [2.126, 5.584, 18.165], [9.185, 4.386, 19.788], [6.942, 1.628, 16.503], [5.788, 4.095, 16.805], [5.46, 5.598, 18.257], [0.578, 6.866, 17.61], [0.444, 8.452, 21.426], [7.453, 7.206, 23.019], [9.344, 5.693, 17.898], [7.454, 8.45, 21.429], [9.023, 10.114, 13.525], [1.167, 4.593, 14.686], [7.317, 6.238, 18.172], [4.116, 1.523, 17.663], [7.114, 9.086, 17.644], [2.622, 0.928, 15.53], [7.422, 3.734, 14.561], [8.7, 8.736, 14.57], [0.266, 7.978, 15.622], [4.803, 4.313, 14.361], [0.075, 10.491, 14.782], [2.455, 4.873, 15.944], [0.854, 1.366, 15.501], [7.263, 3.409, 16.258], [3.749, 6.374, 14.379], [5.613, 1.889, 14.291], [8.194, 1.003, 14.327], [6.049, 10.036, 15.435], [5.588, 7.205, 15.444], [3.8, 9.514, 15.008], [3.82, 3.105, 15.994], [0.576, 2.922, 14.74]]}, "run_times": ["melt and quench of 2 cells with the learned potential PET-MAD, 64 runs (166 atoms): 2,985 to 5,822 s each on 4 vCPUs (AMD EPYC, Intel Xeon).", "r²SCAN relaxation, 128 runs (166 atoms): 103 to 894 s each on 16 vCPUs (AMD EPYC, Intel Xeon).", "HSE06 single point, 4 runs (166 atoms): 470 to 863 s each on 16 vCPUs (AMD EPYC, Intel Xeon)."]}